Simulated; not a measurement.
{"series": "A molecule breaks one of a surface atom's bonds (the etchant: HF; the surface: Si₀.₅Ge₀.₅(100)-(2×1), with one H on each dimer atom; the site: 1; the bond: to *Ge (a back bond); the atom's end groups: F₃; the atom's bonds to the solid: 1; the earlier steps: 2 × HF)", "what_changes": "the proton's relay", "about": "These values are gathered from the members' own records, and the series may have further members that aren't given here. A pair of members is compared in the methods that have both. The methods disagree on it if two put it in opposite orders, each by more than any stated margin, and it's otherwise too close to tell if one is within that margin. Signs are counted likewise. A percentage is null where the mean size is within the margin. Agreement between methods doesn't show that they're right.", "quantities": [{"quantity": "the barrier from the lowest earlier minimum on the surface to the saddle, in eV", "methods_and_checks": [{"for": ["H₂O"], "about": "Plane-wave PAW DFT on slabs in the DFT code, with no zero-point terms. A learned potential proposed the structures, r²SCAN+rVV10 converged them, and any other method is a single point on those. Where 17 saddles from the same search were set against experiments, mostly for small molecules on silicon and metals, r²SCAN+rVV10's energy from the gas was off by 0.38 eV on average (70% of their mean size), and too low in 16. Against seven measured activation energies of eliminations from silanes, halodisilanes and germanes in the gas, r²SCAN+rVV10 with zero-point terms was off by 0.18 eV on average (8%), and missed our mark on the changes between like reactions (0.28 eV off, or about 100% of their mean size). On those molecules ωB97M-V (7%) and CCSD(T) (5%) met our marks. The highest step of one atom's removal didn't predict the measured activation energies of eight whole etches of Si and SiO₂, and missed our mark. Three of those, all by halogens or their atoms, had a stage for which no path to a stable product was found, and the other five were off by 0.8 eV on average (about 80%). RPBE has no dispersion term, so can put a state that dispersion binds, as it does a large adsorbed molecule, far too high. The methods' agreement is therefore also counted without it."}, {"for": ["none"], "about": "Plane-wave PAW DFT on slabs in the DFT code, with no zero-point terms. A learned potential proposed the structures, r²SCAN+rVV10 converged them, and any other method is a single point on those. Where 17 saddles from the same search were set against experiments, mostly for small molecules on silicon and metals, r²SCAN+rVV10's energy from the gas was off by 0.38 eV on average (70% of their mean size), and too low in 16. Against seven measured activation energies of eliminations from silanes, halodisilanes and germanes in the gas, r²SCAN+rVV10 with zero-point terms was off by 0.18 eV on average (8%), and missed our mark on the changes between like reactions (0.28 eV off, or about 100% of their mean size). On those molecules ωB97M-V (7%) and CCSD(T) (5%) met our marks. The highest step of one atom's removal didn't predict the measured activation energies of eight whole etches of Si and SiO₂, and missed our mark. Three of those, all by halogens or their atoms, had a stage for which no path to a stable product was found, and the other five were off by 0.8 eV on average (about 80%). RPBE has no dispersion term, so can put a state that dispersion binds, as it does a large adsorbed molecule, far too high. The methods' agreement is therefore also counted without it. A value “on a cluster” is a hybrid's on the slab, corrected to the named method on a cluster that is cut from it, and so isn't independent of that hybrid's."}], "members": [{"member": "H₂O", "note": "Its own record lists a doubt. Earlier steps left its group in a pit, and the value includes the relief of any strain there.", "r²SCAN+rVV10": 1.97, "HSE06-D3(BJ)": 2.28, "rev-vdW-DF2": 2.03, "RPBE": 2.38, "ωB97M-V": 2.46}, {"member": "none", "note": "Its own record lists a doubt. Earlier steps left its group in a pit, and the value includes the relief of any strain there.", "r²SCAN+rVV10": 2.07, "CCSD(T) on a cluster": 2.5, "HSE06-D3(BJ)": 2.28, "rev-vdW-DF2": 2.08, "RPBE": 2.24, "ωB97M-V": 2.42}], "agreement": {"margin": 0.03, "all methods but RPBE and CCSD(T) on a cluster": {"on_each_member's_sign": {"agree": 2, "disagree": 0}, "on_each_pair's_order": {"agree": 0, "disagree": 1}}, "all methods": {"on_each_member's_sign": {"agree": 2, "disagree": 0}, "on_each_pair's_order": {"agree": 0, "disagree": 1}}, "HSE06-D3(BJ) against r²SCAN+rVV10": {"on_each_member's_sign": {"agree": 2, "disagree": 0}, "on_each_pair's_order": {"agree": 0, "disagree": 0, "too_close_to_tell": 1}, "mean_difference": 0.26, "mean_absolute_difference_as_percent_of_the_mean_size": 12.9, "mean_absolute_difference_in_changes_between_members_as_percent_of_their_mean_size": 100.0}, "rev-vdW-DF2 against r²SCAN+rVV10": {"on_each_member's_sign": {"agree": 2, "disagree": 0}, "on_each_pair's_order": {"agree": 1, "disagree": 0}, "mean_difference": 0.035, "mean_absolute_difference_as_percent_of_the_mean_size": 1.7, "mean_absolute_difference_in_changes_between_members_as_percent_of_their_mean_size": 50.0}, "ωB97M-V against r²SCAN+rVV10": {"on_each_member's_sign": {"agree": 2, "disagree": 0}, "on_each_pair's_order": {"agree": 0, "disagree": 1}, "mean_difference": 0.42, "mean_absolute_difference_as_percent_of_the_mean_size": 20.8, "mean_absolute_difference_in_changes_between_members_as_percent_of_their_mean_size": 140.0}, "RPBE against r²SCAN+rVV10": {"on_each_member's_sign": {"agree": 2, "disagree": 0}, "on_each_pair's_order": {"agree": 0, "disagree": 1}, "mean_difference": 0.29, "mean_absolute_difference_as_percent_of_the_mean_size": 14.4, "mean_absolute_difference_in_changes_between_members_as_percent_of_their_mean_size": 240.0}}}, {"quantity": "the largest rise on the whole way from the reactants to the products, any desorption included, in eV", "methods_and_checks": [{"for": ["H₂O"], "about": "Plane-wave PAW DFT on slabs in the DFT code, with no zero-point terms. A learned potential proposed the structures, r²SCAN+rVV10 converged them, and any other method is a single point on those. Where 17 saddles from the same search were set against experiments, mostly for small molecules on silicon and metals, r²SCAN+rVV10's energy from the gas was off by 0.38 eV on average (70% of their mean size), and too low in 16. Against seven measured activation energies of eliminations from silanes, halodisilanes and germanes in the gas, r²SCAN+rVV10 with zero-point terms was off by 0.18 eV on average (8%), and missed our mark on the changes between like reactions (0.28 eV off, or about 100% of their mean size). On those molecules ωB97M-V (7%) and CCSD(T) (5%) met our marks. The highest step of one atom's removal didn't predict the measured activation energies of eight whole etches of Si and SiO₂, and missed our mark. Three of those, all by halogens or their atoms, had a stage for which no path to a stable product was found, and the other five were off by 0.8 eV on average (about 80%). RPBE has no dispersion term, so can put a state that dispersion binds, as it does a large adsorbed molecule, far too high. The methods' agreement is therefore also counted without it."}, {"for": ["none"], "about": "Plane-wave PAW DFT on slabs in the DFT code, with no zero-point terms. A learned potential proposed the structures, r²SCAN+rVV10 converged them, and any other method is a single point on those. Where 17 saddles from the same search were set against experiments, mostly for small molecules on silicon and metals, r²SCAN+rVV10's energy from the gas was off by 0.38 eV on average (70% of their mean size), and too low in 16. Against seven measured activation energies of eliminations from silanes, halodisilanes and germanes in the gas, r²SCAN+rVV10 with zero-point terms was off by 0.18 eV on average (8%), and missed our mark on the changes between like reactions (0.28 eV off, or about 100% of their mean size). On those molecules ωB97M-V (7%) and CCSD(T) (5%) met our marks. The highest step of one atom's removal didn't predict the measured activation energies of eight whole etches of Si and SiO₂, and missed our mark. Three of those, all by halogens or their atoms, had a stage for which no path to a stable product was found, and the other five were off by 0.8 eV on average (about 80%). RPBE has no dispersion term, so can put a state that dispersion binds, as it does a large adsorbed molecule, far too high. The methods' agreement is therefore also counted without it. A value “on a cluster” is a hybrid's on the slab, corrected to the named method on a cluster that is cut from it, and so isn't independent of that hybrid's."}], "members": [{"member": "H₂O", "note": "Its own record lists a doubt. Earlier steps left its group in a pit, and the value includes the relief of any strain there.", "r²SCAN+rVV10": 1.97, "HSE06-D3(BJ)": 2.28, "rev-vdW-DF2": 2.03, "RPBE": 2.38, "ωB97M-V": 2.46}, {"member": "none", "note": "Its own record lists a doubt. Earlier steps left its group in a pit, and the value includes the relief of any strain there.", "r²SCAN+rVV10": 2.07, "CCSD(T) on a cluster": 2.5, "HSE06-D3(BJ)": 2.28, "rev-vdW-DF2": 2.08, "RPBE": 2.24, "ωB97M-V": 2.42}], "agreement": {"margin": 0.03, "all methods but RPBE and CCSD(T) on a cluster": {"on_each_member's_sign": {"agree": 2, "disagree": 0}, "on_each_pair's_order": {"agree": 0, "disagree": 1}}, "all methods": {"on_each_member's_sign": {"agree": 2, "disagree": 0}, "on_each_pair's_order": {"agree": 0, "disagree": 1}}, "HSE06-D3(BJ) against r²SCAN+rVV10": {"on_each_member's_sign": {"agree": 2, "disagree": 0}, "on_each_pair's_order": {"agree": 0, "disagree": 0, "too_close_to_tell": 1}, "mean_difference": 0.26, "mean_absolute_difference_as_percent_of_the_mean_size": 12.9, "mean_absolute_difference_in_changes_between_members_as_percent_of_their_mean_size": 100.0}, "rev-vdW-DF2 against r²SCAN+rVV10": {"on_each_member's_sign": {"agree": 2, "disagree": 0}, "on_each_pair's_order": {"agree": 1, "disagree": 0}, "mean_difference": 0.035, "mean_absolute_difference_as_percent_of_the_mean_size": 1.7, "mean_absolute_difference_in_changes_between_members_as_percent_of_their_mean_size": 50.0}, "ωB97M-V against r²SCAN+rVV10": {"on_each_member's_sign": {"agree": 2, "disagree": 0}, "on_each_pair's_order": {"agree": 0, "disagree": 1}, "mean_difference": 0.42, "mean_absolute_difference_as_percent_of_the_mean_size": 20.8, "mean_absolute_difference_in_changes_between_members_as_percent_of_their_mean_size": 140.0}, "RPBE against r²SCAN+rVV10": {"on_each_member's_sign": {"agree": 2, "disagree": 0}, "on_each_pair's_order": {"agree": 0, "disagree": 1}, "mean_difference": 0.29, "mean_absolute_difference_as_percent_of_the_mean_size": 14.4, "mean_absolute_difference_in_changes_between_members_as_percent_of_their_mean_size": 240.0}}}, {"quantity": "the saddle's energy from the gas, in eV", "methods_and_checks": [{"for": ["H₂O"], "about": "Plane-wave PAW DFT on slabs in the DFT code, with no zero-point terms. A learned potential proposed the structures, r²SCAN+rVV10 converged them, and any other method is a single point on those. Where 17 saddles from the same search were set against experiments, mostly for small molecules on silicon and metals, r²SCAN+rVV10's energy from the gas was off by 0.38 eV on average (70% of their mean size), and too low in 16. Against seven measured activation energies of eliminations from silanes, halodisilanes and germanes in the gas, r²SCAN+rVV10 with zero-point terms was off by 0.18 eV on average (8%), and missed our mark on the changes between like reactions (0.28 eV off, or about 100% of their mean size). On those molecules ωB97M-V (7%) and CCSD(T) (5%) met our marks. The highest step of one atom's removal didn't predict the measured activation energies of eight whole etches of Si and SiO₂, and missed our mark. Three of those, all by halogens or their atoms, had a stage for which no path to a stable product was found, and the other five were off by 0.8 eV on average (about 80%). RPBE has no dispersion term, so can put a state that dispersion binds, as it does a large adsorbed molecule, far too high. The methods' agreement is therefore also counted without it."}, {"for": ["none"], "about": "Plane-wave PAW DFT on slabs in the DFT code, with no zero-point terms. A learned potential proposed the structures, r²SCAN+rVV10 converged them, and any other method is a single point on those. Where 17 saddles from the same search were set against experiments, mostly for small molecules on silicon and metals, r²SCAN+rVV10's energy from the gas was off by 0.38 eV on average (70% of their mean size), and too low in 16. Against seven measured activation energies of eliminations from silanes, halodisilanes and germanes in the gas, r²SCAN+rVV10 with zero-point terms was off by 0.18 eV on average (8%), and missed our mark on the changes between like reactions (0.28 eV off, or about 100% of their mean size). On those molecules ωB97M-V (7%) and CCSD(T) (5%) met our marks. The highest step of one atom's removal didn't predict the measured activation energies of eight whole etches of Si and SiO₂, and missed our mark. Three of those, all by halogens or their atoms, had a stage for which no path to a stable product was found, and the other five were off by 0.8 eV on average (about 80%). RPBE has no dispersion term, so can put a state that dispersion binds, as it does a large adsorbed molecule, far too high. The methods' agreement is therefore also counted without it. A value “on a cluster” is a hybrid's on the slab, corrected to the named method on a cluster that is cut from it, and so isn't independent of that hybrid's."}], "members": [{"member": "H₂O", "note": "Its own record lists a doubt. Earlier steps left its group in a pit, and the value includes the relief of any strain there.", "r²SCAN+rVV10": 0.95, "HSE06-D3(BJ)": 1.39, "rev-vdW-DF2": 1.12, "RPBE": 2.07, "ωB97M-V": 1.52}, {"member": "none", "note": "Its own record lists a doubt. Earlier steps left its group in a pit, and the value includes the relief of any strain there.", "r²SCAN+rVV10": 1.63, "CCSD(T) on a cluster": 2.14, "HSE06-D3(BJ)": 1.92, "rev-vdW-DF2": 1.69, "RPBE": 2.11, "ωB97M-V": 2.02}], "agreement": {"margin": 0.03, "all methods but RPBE and CCSD(T) on a cluster": {"on_each_member's_sign": {"agree": 2, "disagree": 0}, "on_each_pair's_order": {"agree": 1, "disagree": 0}}, "all methods": {"on_each_member's_sign": {"agree": 2, "disagree": 0}, "on_each_pair's_order": {"agree": 1, "disagree": 0}}, "HSE06-D3(BJ) against r²SCAN+rVV10": {"on_each_member's_sign": {"agree": 2, "disagree": 0}, "on_each_pair's_order": {"agree": 1, "disagree": 0}, "mean_difference": 0.365, "mean_absolute_difference_as_percent_of_the_mean_size": 28.3, "mean_absolute_difference_in_changes_between_members_as_percent_of_their_mean_size": 22.1}, "rev-vdW-DF2 against r²SCAN+rVV10": {"on_each_member's_sign": {"agree": 2, "disagree": 0}, "on_each_pair's_order": {"agree": 1, "disagree": 0}, "mean_difference": 0.115, "mean_absolute_difference_as_percent_of_the_mean_size": 8.9, "mean_absolute_difference_in_changes_between_members_as_percent_of_their_mean_size": 16.2}, "ωB97M-V against r²SCAN+rVV10": {"on_each_member's_sign": {"agree": 2, "disagree": 0}, "on_each_pair's_order": {"agree": 1, "disagree": 0}, "mean_difference": 0.48, "mean_absolute_difference_as_percent_of_the_mean_size": 37.2, "mean_absolute_difference_in_changes_between_members_as_percent_of_their_mean_size": 26.5}, "RPBE against r²SCAN+rVV10": {"on_each_member's_sign": {"agree": 2, "disagree": 0}, "on_each_pair's_order": {"agree": 1, "disagree": 0}, "mean_difference": 0.8, "mean_absolute_difference_as_percent_of_the_mean_size": 62.0, "mean_absolute_difference_in_changes_between_members_as_percent_of_their_mean_size": 94.1}}}, {"quantity": "the adsorption energy, in eV", "methods_and_checks": [{"for": ["H₂O"], "about": "Plane-wave PAW DFT on slabs in the DFT code, with no zero-point terms. A learned potential proposed the structures, r²SCAN+rVV10 converged them, and any other method is a single point on those. Where 17 saddles from the same search were set against experiments, mostly for small molecules on silicon and metals, r²SCAN+rVV10's energy from the gas was off by 0.38 eV on average (70% of their mean size), and too low in 16. Against seven measured activation energies of eliminations from silanes, halodisilanes and germanes in the gas, r²SCAN+rVV10 with zero-point terms was off by 0.18 eV on average (8%), and missed our mark on the changes between like reactions (0.28 eV off, or about 100% of their mean size). On those molecules ωB97M-V (7%) and CCSD(T) (5%) met our marks. The highest step of one atom's removal didn't predict the measured activation energies of eight whole etches of Si and SiO₂, and missed our mark. Three of those, all by halogens or their atoms, had a stage for which no path to a stable product was found, and the other five were off by 0.8 eV on average (about 80%). RPBE has no dispersion term, so can put a state that dispersion binds, as it does a large adsorbed molecule, far too high. The methods' agreement is therefore also counted without it."}, {"for": ["none"], "about": "Plane-wave PAW DFT on slabs in the DFT code, with no zero-point terms. A learned potential proposed the structures, r²SCAN+rVV10 converged them, and any other method is a single point on those. Where 17 saddles from the same search were set against experiments, mostly for small molecules on silicon and metals, r²SCAN+rVV10's energy from the gas was off by 0.38 eV on average (70% of their mean size), and too low in 16. Against seven measured activation energies of eliminations from silanes, halodisilanes and germanes in the gas, r²SCAN+rVV10 with zero-point terms was off by 0.18 eV on average (8%), and missed our mark on the changes between like reactions (0.28 eV off, or about 100% of their mean size). On those molecules ωB97M-V (7%) and CCSD(T) (5%) met our marks. The highest step of one atom's removal didn't predict the measured activation energies of eight whole etches of Si and SiO₂, and missed our mark. Three of those, all by halogens or their atoms, had a stage for which no path to a stable product was found, and the other five were off by 0.8 eV on average (about 80%). RPBE has no dispersion term, so can put a state that dispersion binds, as it does a large adsorbed molecule, far too high. The methods' agreement is therefore also counted without it. A value “on a cluster” is a hybrid's on the slab, corrected to the named method on a cluster that is cut from it, and so isn't independent of that hybrid's."}], "members": [{"member": "H₂O", "note": "Its own record lists a doubt. Earlier steps left its group in a pit, and the value includes the relief of any strain there.", "r²SCAN+rVV10": -1.02, "HSE06-D3(BJ)": -0.89, "rev-vdW-DF2": -0.91, "RPBE": -0.31, "ωB97M-V": -0.93}, {"member": "none", "note": "Its own record lists a doubt. Earlier steps left its group in a pit, and the value includes the relief of any strain there.", "r²SCAN+rVV10": -0.44, "CCSD(T) on a cluster": -0.36, "HSE06-D3(BJ)": -0.36, "rev-vdW-DF2": -0.39, "RPBE": -0.13, "ωB97M-V": -0.4}], "agreement": {"margin": 0.03, "all methods but RPBE and CCSD(T) on a cluster": {"on_each_member's_sign": {"agree": 2, "disagree": 0}, "on_each_pair's_order": {"agree": 1, "disagree": 0}}, "all methods": {"on_each_member's_sign": {"agree": 2, "disagree": 0}, "on_each_pair's_order": {"agree": 1, "disagree": 0}}, "HSE06-D3(BJ) against r²SCAN+rVV10": {"on_each_member's_sign": {"agree": 2, "disagree": 0}, "on_each_pair's_order": {"agree": 1, "disagree": 0}, "mean_difference": 0.105, "mean_absolute_difference_as_percent_of_the_mean_size": 14.4, "mean_absolute_difference_in_changes_between_members_as_percent_of_their_mean_size": 8.6}, "rev-vdW-DF2 against r²SCAN+rVV10": {"on_each_member's_sign": {"agree": 2, "disagree": 0}, "on_each_pair's_order": {"agree": 1, "disagree": 0}, "mean_difference": 0.08, "mean_absolute_difference_as_percent_of_the_mean_size": 11.0, "mean_absolute_difference_in_changes_between_members_as_percent_of_their_mean_size": 10.3}, "ωB97M-V against r²SCAN+rVV10": {"on_each_member's_sign": {"agree": 2, "disagree": 0}, "on_each_pair's_order": {"agree": 1, "disagree": 0}, "mean_difference": 0.065, "mean_absolute_difference_as_percent_of_the_mean_size": 8.9, "mean_absolute_difference_in_changes_between_members_as_percent_of_their_mean_size": 8.6}, "RPBE against r²SCAN+rVV10": {"on_each_member's_sign": {"agree": 2, "disagree": 0}, "on_each_pair's_order": {"agree": 1, "disagree": 0}, "mean_difference": 0.51, "mean_absolute_difference_as_percent_of_the_mean_size": 69.9, "mean_absolute_difference_in_changes_between_members_as_percent_of_their_mean_size": 69.0}}}, {"quantity": "the reaction energy, in eV", "methods_and_checks": [{"for": ["H₂O"], "about": "Plane-wave PAW DFT on slabs in the DFT code, with no zero-point terms. A learned potential proposed the structures, r²SCAN+rVV10 converged them, and any other method is a single point on those. Where 17 saddles from the same search were set against experiments, mostly for small molecules on silicon and metals, r²SCAN+rVV10's energy from the gas was off by 0.38 eV on average (70% of their mean size), and too low in 16. Against seven measured activation energies of eliminations from silanes, halodisilanes and germanes in the gas, r²SCAN+rVV10 with zero-point terms was off by 0.18 eV on average (8%), and missed our mark on the changes between like reactions (0.28 eV off, or about 100% of their mean size). On those molecules ωB97M-V (7%) and CCSD(T) (5%) met our marks. The highest step of one atom's removal didn't predict the measured activation energies of eight whole etches of Si and SiO₂, and missed our mark. Three of those, all by halogens or their atoms, had a stage for which no path to a stable product was found, and the other five were off by 0.8 eV on average (about 80%). RPBE has no dispersion term, so can put a state that dispersion binds, as it does a large adsorbed molecule, far too high. The methods' agreement is therefore also counted without it. A relay comes back unchanged, so it can't change this energy. Any differences here only show which forms of the surface and the product each case's search found."}, {"for": ["none"], "about": "Plane-wave PAW DFT on slabs in the DFT code, with no zero-point terms. A learned potential proposed the structures, r²SCAN+rVV10 converged them, and any other method is a single point on those. Where 17 saddles from the same search were set against experiments, mostly for small molecules on silicon and metals, r²SCAN+rVV10's energy from the gas was off by 0.38 eV on average (70% of their mean size), and too low in 16. Against seven measured activation energies of eliminations from silanes, halodisilanes and germanes in the gas, r²SCAN+rVV10 with zero-point terms was off by 0.18 eV on average (8%), and missed our mark on the changes between like reactions (0.28 eV off, or about 100% of their mean size). On those molecules ωB97M-V (7%) and CCSD(T) (5%) met our marks. The highest step of one atom's removal didn't predict the measured activation energies of eight whole etches of Si and SiO₂, and missed our mark. Three of those, all by halogens or their atoms, had a stage for which no path to a stable product was found, and the other five were off by 0.8 eV on average (about 80%). RPBE has no dispersion term, so can put a state that dispersion binds, as it does a large adsorbed molecule, far too high. The methods' agreement is therefore also counted without it. A value “on a cluster” is a hybrid's on the slab, corrected to the named method on a cluster that is cut from it, and so isn't independent of that hybrid's. A relay comes back unchanged, so it can't change this energy. Any differences here only show which forms of the surface and the product each case's search found."}], "members": [{"member": "H₂O", "note": "Its own record lists a doubt. Earlier steps left its group in a pit, and the value includes the relief of any strain there.", "r²SCAN+rVV10": 0.39, "HSE06-D3(BJ)": 0.53, "rev-vdW-DF2": 0.52, "RPBE": -0.06, "ωB97M-V": 0.42}, {"member": "none", "note": "Its own record lists a doubt. Earlier steps left its group in a pit, and the value includes the relief of any strain there.", "r²SCAN+rVV10": 0.39, "CCSD(T) on a cluster": 0.32, "HSE06-D3(BJ)": 0.52, "rev-vdW-DF2": 0.52, "RPBE": -0.06, "ωB97M-V": 0.42}], "agreement": {"margin": 0.03, "all methods but RPBE and CCSD(T) on a cluster": {"on_each_member's_sign": {"agree": 2, "disagree": 0}, "on_each_pair's_order": {"agree": 0, "disagree": 0, "too_close_to_tell": 1}}, "all methods": {"on_each_member's_sign": {"agree": 0, "disagree": 2}, "on_each_pair's_order": {"agree": 0, "disagree": 0, "too_close_to_tell": 1}}, "HSE06-D3(BJ) against r²SCAN+rVV10": {"on_each_member's_sign": {"agree": 2, "disagree": 0}, "on_each_pair's_order": {"agree": 0, "disagree": 0, "too_close_to_tell": 1}, "mean_difference": 0.135, "mean_absolute_difference_as_percent_of_the_mean_size": 34.6, "mean_absolute_difference_in_changes_between_members_as_percent_of_their_mean_size": null}, "rev-vdW-DF2 against r²SCAN+rVV10": {"on_each_member's_sign": {"agree": 2, "disagree": 0}, "on_each_pair's_order": {"agree": 0, "disagree": 0, "too_close_to_tell": 1}, "mean_difference": 0.13, "mean_absolute_difference_as_percent_of_the_mean_size": 33.3, "mean_absolute_difference_in_changes_between_members_as_percent_of_their_mean_size": null}, "ωB97M-V against r²SCAN+rVV10": {"on_each_member's_sign": {"agree": 2, "disagree": 0}, "on_each_pair's_order": {"agree": 0, "disagree": 0, "too_close_to_tell": 1}, "mean_difference": 0.03, "mean_absolute_difference_as_percent_of_the_mean_size": 7.7, "mean_absolute_difference_in_changes_between_members_as_percent_of_their_mean_size": null}, "RPBE against r²SCAN+rVV10": {"on_each_member's_sign": {"agree": 0, "disagree": 2}, "on_each_pair's_order": {"agree": 0, "disagree": 0, "too_close_to_tell": 1}, "mean_difference": -0.45, "mean_absolute_difference_as_percent_of_the_mean_size": 115.4, "mean_absolute_difference_in_changes_between_members_as_percent_of_their_mean_size": null}}}]}